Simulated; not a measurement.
{"series": "Reduction of Ti(IV) with 3 × L, at a net charge of 0, to Ti(III), with a proton for each electron", "what_changes": "the ligand L", "about": "These values are gathered from the members' own records, and the series may have further members that aren't given here. A pair of members is compared in the methods that have both. The methods disagree on it if two put it in opposite orders, each by more than any stated margin, and it's otherwise too close to tell if one is within that margin. Signs are counted likewise. A percentage is null where the mean size is within the margin. Agreement between methods doesn't show that they're right.", "quantities": [{"quantity": "standard potential against the hydrogen electrode, in V, with 12 outer waters", "methods_and_checks": ["Single points in def2-TZVPD and SMD water, with any CCSD(T) in a local approximation (DLPNO) and near its basis limit, on B3LYP-D4's structures and vibrations of the lowest forms that a learned potential proposed, at 25 °C. Any CCSD(T) has ωB97M-V's outer waters. All methods share their arrangements, which scatter by about 6 kJ/mol a solute, so small differences between members may be chance. Against 76 potentials that were measured, or follow from measured constants, ωB97M-V's values with 12 outer waters were 0.20 V off on average (34% of their mean size), with a mean error of +0.12. The other methods' average misses were: PBE0-D3(BJ) 0.19, r²SCAN-D4 0.31, CCSD(T) 0.08 (on 12). Between like-charged cases that differ only in the ion or the ligand, the 104 changes were off by 35% of their measured mean size, and 96% of the 83 of 0.2 V or more had the right sign. Within one oxidation state, the 46 changes were off by 14% of their measured mean size, and 100% of the 35 of 0.2 V or more had the right sign. The check of ωB97M-V, whose marks were 0.3 V, 50% and 85%, was passed."], "members": [{"member": "chloride", "note": "[TiCl₃(OH)(H₂O)₂] + H⁺ + e⁻ ⇌ [TiCl₃(H₂O)₃].", "ωB97M-V": 0.33, "PBE0-D3(BJ)": 0.2, "r²SCAN-D4": -0.37}, {"member": "fluoride", "note": "[TiF₃(OH)(H₂O)₂] + H⁺ + e⁻ ⇌ [TiF₃(H₂O)₃].", "ωB97M-V": 0.27, "PBE0-D3(BJ)": 0.11, "r²SCAN-D4": -0.48}], "agreement": {"margin": 0.05, "all methods": {"on_each_member's_sign": {"agree": 0, "disagree": 2}, "on_each_pair's_order": {"agree": 1, "disagree": 0}}, "PBE0-D3(BJ) against ωB97M-V": {"on_each_member's_sign": {"agree": 2, "disagree": 0}, "on_each_pair's_order": {"agree": 1, "disagree": 0}, "mean_difference": -0.145, "mean_absolute_difference_as_percent_of_the_mean_size": 48.3, "mean_absolute_difference_in_changes_between_members_as_percent_of_their_mean_size": 50.0}, "r²SCAN-D4 against ωB97M-V": {"on_each_member's_sign": {"agree": 0, "disagree": 2}, "on_each_pair's_order": {"agree": 1, "disagree": 0}, "mean_difference": -0.725, "mean_absolute_difference_as_percent_of_the_mean_size": 241.7, "mean_absolute_difference_in_changes_between_members_as_percent_of_their_mean_size": 83.3}}}, {"quantity": "standard potential against the hydrogen electrode, in V, with no outer waters", "methods_and_checks": ["Single points in def2-TZVPD and SMD water, with any CCSD(T) in a local approximation (DLPNO) and near its basis limit, on B3LYP-D4's structures and vibrations of the lowest forms that a learned potential proposed, at 25 °C. Each species' form was chosen by ωB97M-V, allowing for outer waters, and so needn't be its lowest without them, or in another method. Against 76 potentials that were measured, or follow from measured constants, ωB97M-V's values with no outer waters were 0.47 V off on average (83% of their mean size), with a mean error of +0.43. The other methods' average misses were: PBE0-D3(BJ) 0.36, r²SCAN-D4 0.27, LC-ωPBE-D3(BJ) 0.44, CCSD(T) 0.29 (on 12). Between like-charged cases that differ only in the ion or the ligand, the 104 changes were off by 29% of their measured mean size, and 99% of the 83 of 0.2 V or more had the right sign. Within one oxidation state, the 46 changes were off by 18% of their measured mean size, and 100% of the 35 of 0.2 V or more had the right sign. The check of ωB97M-V, whose marks were 0.3 V, 50% and 85%, was missed."], "members": [{"member": "chloride", "note": "[TiCl₃(OH)(H₂O)₂] + H⁺ + e⁻ ⇌ [TiCl₃(H₂O)₃].", "ωB97M-V": 0.48, "PBE0-D3(BJ)": 0.26, "r²SCAN-D4": -0.28, "LC-ωPBE-D3(BJ)": 0.59}, {"member": "fluoride", "note": "[TiF₃(OH)(H₂O)₂] + H⁺ + e⁻ ⇌ [TiF₃(H₂O)₃].", "ωB97M-V": -0.07, "PBE0-D3(BJ)": -0.24, "r²SCAN-D4": -0.8, "LC-ωPBE-D3(BJ)": 0.01}], "agreement": {"margin": 0.05, "all methods": {"on_each_member's_sign": {"agree": 0, "disagree": 1, "too_close_to_tell": 1}, "on_each_pair's_order": {"agree": 1, "disagree": 0}}, "PBE0-D3(BJ) against ωB97M-V": {"on_each_member's_sign": {"agree": 2, "disagree": 0}, "on_each_pair's_order": {"agree": 1, "disagree": 0}, "mean_difference": -0.195, "mean_absolute_difference_as_percent_of_the_mean_size": 70.9, "mean_absolute_difference_in_changes_between_members_as_percent_of_their_mean_size": 9.1}, "r²SCAN-D4 against ωB97M-V": {"on_each_member's_sign": {"agree": 1, "disagree": 1}, "on_each_pair's_order": {"agree": 1, "disagree": 0}, "mean_difference": -0.745, "mean_absolute_difference_as_percent_of_the_mean_size": 270.9, "mean_absolute_difference_in_changes_between_members_as_percent_of_their_mean_size": 5.5}, "LC-ωPBE-D3(BJ) against ωB97M-V": {"on_each_member's_sign": {"agree": 1, "disagree": 0, "too_close_to_tell": 1}, "on_each_pair's_order": {"agree": 1, "disagree": 0}, "mean_difference": 0.095, "mean_absolute_difference_as_percent_of_the_mean_size": 34.5, "mean_absolute_difference_in_changes_between_members_as_percent_of_their_mean_size": 5.5}}}]}